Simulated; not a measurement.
{"formula": "YScI6", "space_group": "C2", "property": "refractive index and optical absorption", "method": {"name": "r²SCAN+rVV10 by independent particles, moved to HSE06's gap, without excitons, local fields, phonons or spin–orbit coupling", "program": "dft", "known_error": "In our tests on 54 crystals with direct gaps over 1.2 eV, it missed the refractive index measured below the gap by 3% on average, while Abbe numbers were about a quarter too high, and absorption near the edge was often only half the measured."}, "notes": ["Local fields would lower the index and the absorption most for light polarised perpendicular to its layers. In our tests on four layered semiconductors, that index less the one within the layers was 0.2 to 0.6 too high, so a large birefringence may be half the real one, and a small one many times too small or of the wrong sign. If p, d or f levels of I form a band edge, spin–orbit coupling mixes them, which can brighten a weak or forbidden transition, though not one that parity forbids.", "The onsets share the error of HSE06's gap. In our tests on 150 semiconductors to which it gave 1 to 4 eV, HSE06 missed the measured gap by 0.3 eV on average, and was up to about 1 eV too narrow in ionic ones.", "Coordinates of k are in the reciprocal axes of the conventional cell.", "The remaining notes are on the crystal's structure and ground state.", "The gap of a halide in r²SCAN+rVV10 is typically 25 to 35% too narrow, by our tests.", "With spin–orbit coupling a gap in r²SCAN+rVV10 is usually too narrow, so it needn't be nearer the real one than the gap without."], "caution": "Some of these results are doubtful; see the notes after them.", "values": {"refractive_index_at_long_wavelengths": 2.14, "electronic_permittivity": 4.59, "refractive_index_at_589_nm": 2.26, "refractive_index_at_589_nm_by_polarisation": {"nearly perpendicular to the ab plane": 2.22, "along b": 2.28, "at 3° from a": 2.29}, "birefringence_at_long_wavelengths": 0.046, "birefringence_at_589_nm": 0.066, "abbe_number": 12, "onset_of_direct_absorption_at_1_per_μm_eV": 3.37, "onset_above_band_gap_eV": 0.23, "onset_of_direct_absorption_at_10_per_μm_eV": 3.49, "direct_absorption_at_589_nm_per_μm": 0, "efficiency_of_an_ideal_solar_cell_0.5_μm_thick_by_direct_absorption_percent": 1.9}, "structure": {"cell": {"a": 7.346, "b": 12.72, "c": 7.336, "beta": 109.39}, "sites": [["Y", "2a", 0, 0, 0], ["Sc", "2a", 0, 0.333, 0], ["I", "4c", 0.2369, 0.1729, 0.2494], ["I", "4c", 0.2378, 0.3343, 0.7556], ["I", "4c", 0.2433, 0.4912, 0.2467]], "relaxed_in": "r²SCAN+rVV10", "starting_structure": "a guess, made by putting other elements into another crystal's structure, and relaxing or resizing it with learned potentials"}, "ground_state": {"method": "r²SCAN+rVV10", "program": "dft", "energy_above_hull_meV_per_atom": 7, "magnetic_order": "none"}, "notes_on_the_results": {"notes": ["Every transition is moved up by 0.71 eV, which makes the least direct gap 3.14 eV, as in HSE06. That is also its band gap.", "The transition across r²SCAN+rVV10's least direct gap, at the zone-boundary point k = (0, 1, 0), is weak: its Kane energy 2|p|²/m is 0.05 eV, as a mean over polarisations. The first transition at that point whose mean Kane energy is 1 eV or more lies 0.97 eV higher.", "The polarisations' onsets lie close together: their spread, from where one reaches 1 per μm to where all do, is 0.08 eV.", "Up to 10 eV, the mean ε₂, smoothed by 0.1 eV, has peaks of 4.0 at 4.1 eV, 4.9 at 4.8 eV, 4.5 at 6.5 eV and 5.6 at 8.6 eV.", "Sunlight (AM1.5G) offers 1.2 mA/cm² above the band gap of 3.14 eV, of which a film 500 nm thick on a mirror, with no reflection at its front, absorbs 0.7. With only the radiative loss of a perfect absorber with that gap, a film's efficiency would be 1.9%.", "Spin–orbit coupling, which is left out, narrows the least direct gap by 0.13 eV, and may move the onsets by as much. A solar cell's efficiency could be far from this one."]}, "run_times": {"this_property": ["HSE06 single point with band energies (8 atoms, 3×3×3 k-mesh, bands at 8 k-points): 37 s on 16 vCPUs (Intel Xeon).", "r²SCAN+rVV10 single point with independent-particle optics (8 atoms, 60 k-points, 30-point k-mesh for the optics, 127 bands, k·p interpolation between the k-points): 2.8 min on 4 vCPUs (Intel Xeon).", "r²SCAN+rVV10 single point with independent-particle optics (8 atoms, 60 k-points, 1 k-point for the optics, 28 empty bands): 69 s on 4 vCPUs (Intel Xeon).", "Together these used 26 vCPU-minutes."]}}